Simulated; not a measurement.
{"formula": "V4ZnGeC2", "space_group": "P-6m2", "property": "surface energy and work function", "of": {"face": "(1 0 -1 0)", "terminations": ["Zn (out of V2Zn), with 2 V (out of V2Ge) at 0.85 Å and 2 C at 1.70 Å beneath it as cut", "Ge (out of V2Ge), with 2 V (out of V2Zn) at 0.85 Å and 2 C at 1.70 Å beneath it as cut"]}, "method": {"name": "r²SCAN on a slab", "program": "dft", "known_error": "In our r²SCAN tests, work functions were 0.2 eV too low on average and up to 0.7 (37 faces of 16 crystals), and five elements' mean surface energies within 21% of measurement; compounds' are untested."}, "notes": ["The surface stress is rough: in our test on one face of a metal, it went from 0.8 to 1.9 N/m with the mesh and the thickness.", "The cut isn't flat, but goes round some atoms.", "The cut breaks 32.5 V–V (2.74 to 2.95 Å), 10.8 V–C (2.00 to 2.03 Å), 5.4 V–Ge (2.61 Å), 5.4 V–Zn (2.74 Å) and 5.4 Zn–Zn (2.95 Å) bonds per nm², for the two new faces together.", "The slab's two sides differ, so its energy and stress are their means, and any pair of numbers is in the order of the terminations.", "The slab is bare and stoichiometric. A learned potential (PET-OMat) chose its cut and starting positions, from which r²SCAN relaxed it, with its middle held. A reconstruction may have been missed, and no other thickness was tried."], "structure": {"cell": {"a": 2.951, "c": 12.525}, "sites": [["V", "2g", 0, 0, 0.3422], ["V", "2h", "1/3", "2/3", 0.171], ["Zn", "1a", 0, 0, 0], ["Ge", "1d", "1/3", "2/3", 0.5], ["C", "2i", "2/3", "1/3", 0.2539]], "relaxed_in": "r²SCAN", "starting_structure": "a calculated one from the Open Quantum Materials Database", "slab": {"atoms": 40, "thickness_A": 12.8, "surface_cell": {"a": 2.95, "b": 12.53, "gamma": 90.0}}}, "values": {"mean_surface_energy_J_per_m2": 2.01, "work_function_eV": [4.13, 3.99], "mean_tensile_surface_stress_averaged_over_directions_N_per_m": 1.6, "outer_atoms_move_out_from_slab_middle_A": [{"Zn": -0.77}, {"Ge": -0.02}]}, "ground_state": {"method": "r²SCAN", "program": "dft", "energy_above_hull_meV_per_atom": 37, "magnetic_order": "none"}, "run_times": {"this_property": ["The learned potential PET-OMat, first guess at the structure, which DFT may not use (8 atoms): 8 s on 4 vCPUs (Intel Xeon).", "The learned potential PET-OMat, screening and relaxations of candidate slabs, 3 runs (at most 112 atoms): from 1.7 min (1 face) to 3.9 min (13 faces) on 16 vCPUs (AMD EPYC), summing to 7.3 min.", "r²SCAN relaxation in a fixed cell (8 atoms, 169 k-points, cell with vacuum, 4 steps): 20 s on 4 vCPUs (Intel Xeon).", "r²SCAN relaxation in a fixed cell, 2 runs (40 atoms, 39 k-points, cell with vacuum, 6 steps): 57 to 69 s each on 16 vCPUs.", "r²SCAN single point, 4 runs (8 atoms): from 31 s (361 k-points, cell with vacuum) to 5.4 min (2,470 k-points) on 4 vCPUs (Intel Xeon), summing to 9.9 min.", "r²SCAN single point, 2 runs (40 atoms, 95 k-points, cell with vacuum): 31 to 69 s each on 16 vCPUs (AMD EPYC).", "Together these used 3.6 vCPU-hours.", "These runs were for 3 cuts of its faces together."]}}